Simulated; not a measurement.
{"formula": "AlS", "space_group": "C2/m", "property": "refractive index and optical absorption", "method": {"name": "r²SCAN+rVV10 by independent particles, moved to HSE06's gap, without excitons, local fields, phonons or spin–orbit coupling", "program": "dft", "known_error": "In our tests on 54 crystals with direct gaps over 1.2 eV, it missed the refractive index measured below the gap by 3% on average, while Abbe numbers were about a quarter too high, and absorption near the edge was often only half the measured."}, "notes": ["Local fields would lower the index and the absorption most for light polarised perpendicular to its layers. In our tests on four layered semiconductors, that index less the one within the layers was 0.2 to 0.6 too high, so a large birefringence may be half the real one, and a small one many times too small or of the wrong sign.", "The onsets share the error of HSE06's gap. In our tests on 150 semiconductors to which it gave 1 to 4 eV, HSE06 missed the measured gap by 0.3 eV on average, and was up to about 1 eV too narrow in ionic ones.", "Coordinates of k are in the reciprocal axes of the conventional cell.", "The remaining notes are on the crystal's structure and ground state.", "The gap in r²SCAN+rVV10 is typically 20 to 30% too narrow, by our tests."], "caution": "The crystal's structure or ground state is in some doubt; see the notes after the results.", "values": {"refractive_index_at_long_wavelengths": 2.41, "electronic_permittivity": 5.82, "refractive_index_at_589_nm": 2.6, "refractive_index_at_589_nm_by_polarisation": {"at 26° from a": 2.43, "along b": 2.6, "at 43° from c": 2.75}, "birefringence_at_long_wavelengths": 0.194, "birefringence_at_589_nm": 0.321, "abbe_number": null, "onset_of_direct_absorption_at_1_per_μm_eV": 2.44, "onset_above_band_gap_eV": 0.34, "onset_of_direct_absorption_at_10_per_μm_eV": 3.27, "direct_absorption_at_589_nm_per_μm": 0, "efficiency_of_an_ideal_solar_cell_0.5_μm_thick_by_direct_absorption_percent": 11.6}, "structure": {"cell": {"a": 16.025, "b": 3.6, "c": 9.555, "beta": 106.66}, "sites": [["Al", "4i", 0.0748, 0, 0.0961], ["Al", "4i", 0.2365, 0, 0.7065], ["Al", "4i", 0.3471, 0, 0.5618], ["S", "4i", 0.064, 0, 0.3333], ["S", "4i", 0.3555, 0, 0.3229], ["S", "4i", 0.3383, 0, 0.9316]], "relaxed_in": "r²SCAN+rVV10", "starting_structure": "a calculated one from the Alexandria database"}, "ground_state": {"method": "r²SCAN+rVV10", "program": "dft", "energy_above_hull_meV_per_atom": 81, "magnetic_order": "none"}, "notes_on_the_results": {"notes": ["Every transition is moved up by 0.42 eV, which makes the least direct gap 2.35 eV, as in HSE06. The band gap in HSE06 is 2.10 eV, and without phonons nothing is absorbed between the two.", "The transition across r²SCAN+rVV10's least direct gap, at a point near k = (1.06, 0, −0.33), is weak: its Kane energy 2|p|²/m is 0.39 eV, as a mean over polarisations. The first transition at that point whose mean Kane energy is 1 eV or more lies 2.35 eV higher.", "Some polarisation reaches 1 per μm at 2.36 eV, and at 3.07 eV all of them do, a spread of 0.71 eV. The first polarisation lies at 31° from c and the last along b, 90° apart.", "Up to 9 eV, the mean ε₂, smoothed by 0.1 eV, has peaks of 5.1 at 4.5 eV and 9.8 at 7.2 eV.", "The mean index rises by 0.2099 from 656 to 486 nm, for an Abbe number of 7.6, which doesn't count, since the crystal absorbs at or near those wavelengths.", "Sunlight (AM1.5G) offers 12.5 mA/cm² above the band gap of 2.10 eV, of which a film 500 nm thick on a mirror, with no reflection at its front, absorbs 7.0 by direct transitions. With only the radiative loss of a perfect absorber with that gap, a film's efficiency would be 11.6%.", "The remaining notes are on the crystal's structure and ground state.", "Another structure of this formula, one built by analogy with a form of GaS, in space group P6_3/mmc, lies 41 meV per atom below the crystal."]}, "run_times": {"this_property": ["HSE06 single point with band energies (12 atoms, 60 k-points, bands at 7 k-points): 18 s on 16 vCPUs (AMD EPYC).", "r²SCAN+rVV10 single point with independent-particle optics (12 atoms, 60 k-points, 77 bands, k·p interpolation between the k-points): 27 s on 4 vCPUs (AMD EPYC).", "r²SCAN+rVV10 single point with independent-particle optics (12 atoms, 60 k-points, 1 k-point for the optics, 21 empty bands): 19 s on 4 vCPUs (AMD EPYC).", "Together these used 7.9 vCPU-minutes."]}}